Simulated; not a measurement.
{"formula": "NaCeNiF6", "space_group": "P-31c", "property": "magnetic ordering temperature, exchange couplings and magnons", "method": {"name": "r²SCAN+U (U = 1 eV on Ce and 2.4 eV on Ni) fit to collinear orders' energies, with a classical Monte Carlo", "program": "The DFT code and UppASD 6.0.2", "known_error": "On oxides and fluorides with a U it was mostly too low, and came within a quarter of the measured ordering temperature for 7 of 9 in our first test but only 1 of 11 in a second, where it gave 0.1 to 2 times the measured one, and it was far too high for a ferromagnetic iodide."}, "notes": ["These values belong to the calculated collinear order, which may well not be the real one, and another order would have others.", "The couplings are from the energies of collinear orders, with the relaxed crystal held. 12 runs were made, in cells of up to 36 atoms. The k-meshes have 24 to 48 points.", "The Curie–Weiss temperature is much rougher than an ordering temperature, and can have the wrong sign where couplings compete.", "With a U the couplings and magnons may still be too strong. Classical spins order too low, which can hide that in the temperature.", "The remaining notes are on the crystal's structure and ground state.", "In our tests on five chlorides and bromides, the gap in r²SCAN with a U was up to 1.5 eV too narrow. We have tested no fluoride, whose gap may be several eV too narrow.", "r²SCAN+U can choose the wrong magnetic order, or give one to a crystal that really has none."], "caution": "Some of these results are doubtful; see the notes after them.", "values": {"neel_temperature_K": null}, "structure": {"cell": {"a": 5.771, "c": 8.874}, "sites": [["Na", "2b", 0, 0, 0], ["Ce", "2c", "1/3", "2/3", 0.25], ["Ni", "2d", "2/3", "1/3", 0.25], ["F", "12i", 0.0405, 0.3691, 0.6289]], "relaxed_in": "r²SCAN+U (U = 1 eV on Ce and 2.4 eV on Ni)", "starting_structure": "a calculated one from the Alexandria database"}, "ground_state": {"method": "r²SCAN+U", "program": "dft", "energy_above_hull_meV_per_atom": 123, "magnetic_order": "antiferromagnetic", "kind_of_order_is_decided_in_this_method": false}, "notes_on_the_results": {"notes": ["Because of the f moments of Ce, none of the figures below is given as a value.", "They are fitted to E = −Σ J e·e over pairs of unit vectors, so a positive J favours parallel spins. There are 7 couplings, out to 6.7 Å, which take in those of longer bonds. Of the couplings, 5 are too small to tell from none, and taken as none. The fit misses the energies by 0.01 meV per spin, where those energies span 0.18 meV per spin. The spins are Ce 1.0 and Ni 2.0 μB, by the orders' net moments. Spin–orbit coupling is left out, and the functional describes the f moments of Ce badly, so what follows may be far from the truth.", "The chief couplings in meV, each with the first atom's number of such neighbours and how their spins lie: Ce–Ni −0.05 (3 at 3.33 Å, opposed), +0.01 (2 at 4.44 Å, parallel).", "All of one atom's couplings add up to: Ce +0.17, Ni +0.17 meV. In such a sum each counts as positive where it favours this order. In the model, parallel spins lie 0.14 meV per spin above this order, with the structure held.", "In the model this order is stable against every small turn, so no spiral, canting or other order lies lower.", "In a classical Monte Carlo (UppASD) it orders at 0.41 K, against 0.65 K in mean field. The Curie–Weiss temperature is −0.34 K for these classical spins.", "Magnons, by UppASD's linear spin-wave theory without anisotropy: their band is 0.35 meV wide, and long waves travel at 0.05 km/s.", "With the same couplings, quantum spins that all had one S would have mean-field and Curie–Weiss temperatures (S + 1)/S times as large as these classical ones. But the model's moments differ in size, and if the real spins do too, no such factor holds.", "The remaining notes are on the crystal's structure and ground state.", "The magnetic order is undecided, since the lowest states are too close to rank with confidence."]}, "run_times": {"this_property": ["r²SCAN+U single point, 5 runs (18 atoms, 48 k-points, spin-polarised): 61 to 89 s each on 4 vCPUs (Intel Xeon), summing to 5.8 min.", "r²SCAN+U single point, 7 runs (36 atoms, 24 k-points, spin-polarised): 53 to 82 s each on 16 vCPUs (Intel Xeon), summing to 7.5 min.", "UppASD, classical Heisenberg Monte Carlo temperature scan with the model's ground state and spin waves (4 spins and 10 couplings per cell, supercells of some thousands of spins): 23 s on 16 vCPUs (AMD EPYC).", "Together these used 2.5 vCPU-hours."]}}